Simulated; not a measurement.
{"formula": "GeP2", "space_group": "Pa-3", "property": "optical response and colour of a metal", "method": {"name": "r²SCAN", "program": "dft", "known_error": "In our tests on 21 metals, its reflectance near 633 nm missed the measured one by 4 percentage points in the median, but by 19 to 28 in copper, TiN and AuAl₂, and in an earlier test by 38 in VN."}, "notes": ["The spectrum is that of independent particles, without local fields or spin–orbit coupling. The free electrons' damping isn't calculated, but taken as 0.1 eV. The transitions between bands are smeared by 0.1 eV, and their lifetimes, which would smooth peaks and dips, are left out.", "A reflectance is a flat surface's at normal incidence, and the colour is that of its mirror reflection in daylight. They and ε are means over polarisations. The film is free-standing and has that mean ε, and the sunlight is AM1.5G. The sphere is far smaller than the wavelength, and a value for a range is a mean over photon energy. The dip is the lowest clear local minimum from 390 to 750 nm, and its place is only rough.", "The lowest plasmon is taken as the first energy at which ε₁ rises through zero with an ε₂ under 2, or under 5 if that zero is sharp."], "values": {"unscreened_plasma_energy_of_free_electrons_eV": 4.69, "lowest_plasmon_eV": null, "interband_onset_eV": null, "reflectance_percent": {"450 nm": 50, "550 nm": 48, "633 nm": 51, "650 nm": 51}, "permittivity_at_633_nm": {"ε1": 10, "ε2": 23}, "dip_in_reflectance": {"wavelength_nm": 520, "reflectance_percent": 46}, "interband_ε2": {"0.5 eV": 23, "0.75 eV": 23, "1 eV": 19, "1.25 eV": 16, "1.5 eV": 15, "2 eV": 23, "3 eV": 23, "5 eV": 16}, "colour_CIELAB": {"L*": 76, "a*": 4, "b*": -1, "C*": 4}, "sunlight_absorbed_by_an_opaque_piece_percent": 48, "daylight_through_a_10_nm_film_percent": 22, "absorption_of_a_small_sphere_in_water_um2_per_um3": {"400 to 700 nm": 9.8, "700 to 1350 nm": 6.0}, "mean_interband_ε2_from_800_to_2500_nm": 19}, "structure": {"cell": {"a": 5.967}, "sites": [["Ge", "4a", 0, 0, 0], ["P", "8c", 0.3974, 0.3974, 0.3974]], "relaxed_in": "r²SCAN", "starting_structure": "a calculated one from the Alexandria database"}, "ground_state": {"method": "r²SCAN", "program": "dft", "energy_above_hull_meV_per_atom": 94, "magnetic_order": "none"}, "notes_on_the_results": {"notes": ["The mean ε₁ first rises through zero at 1.12 eV, but with an ε₂ of 19 that is too damped to count as a plasmon. The mean ε has no plasmon up to 19 eV.", "Up to 8 eV, the mean ε₂ of the transitions between bands has local peaks of 23 at 2.0 eV, 23 at 2.9 eV and 21 at 4.5 eV. It is already over 1 at 0.3 eV, the lowest energy that is looked at, so no onset is given.", "Between 0.5 and 5 eV, a small sphere of it in water absorbs with its most prominent peak at 3.81 eV, where its cross-section for each volume is 27 μm² per μm³ and ε is 0.97 + 14i. By 5 eV that cross-section has risen further, to 33. The sphere's plasmon needs ε₁ near −3.5 and a small ε₂.", "The remaining notes are on the crystal's structure and ground state.", "Another structure of this formula, one built by analogy with a form of SiP₂, in space group Pbam, whose strongest bonds, judged by their lengths, form layers, lies 93 meV per atom below the crystal."]}, "run_times": {"this_property": ["r²SCAN single point with independent-particle optics (12 atoms, 250 k-points, 115 bands, k·p interpolation between the k-points): 50 s on 4 vCPUs (Intel Xeon)."]}}